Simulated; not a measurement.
{"formula": "ScCu2Al2", "space_group": "I4/mmm", "property": "electric field gradients and quadrupole couplings", "method": {"name": "r²SCAN", "program": "dft", "known_error": "In our tests on 74 crystals, 83 quadrupole couplings of various elements lay typically 10% from the measured ones, and within 25% four times in five, though small ones can be far off."}, "notes": ["The gradients are for atoms at rest. Vzz is the tensor's principal value of largest size. A coupling is the size of eQVzz/h, for the isotope's tabulated quadrupole moment Q (Stone, IAEA, INDC(NDS)-0833, 2021). A site's number counts its element's sites in the structure's order."], "caution": "Some of these results are doubtful; see the notes after them.", "structure": {"cell": {"a": 3.964, "c": 20.26}, "sites": [["Sc", "4e", 0, 0, 0.1261], ["Cu", "4d", 0, 0.5, 0.25], ["Cu", "4e", 0, 0, 0.4314], ["Al", "4c", 0, 0.5, 0], ["Al", "4e", 0, 0, 0.317]], "relaxed_in": "r²SCAN", "starting_structure": "a calculated one from the Alexandria database"}, "values": {"sites": {"Sc": {"Vzz_1e21_V_per_m2": 0.87, "asymmetry": 0.0, "isotope": "45Sc", "quadrupole_coupling_size_MHz": 4.64, "highest_NQR_line_MHz": 0.994}, "Cu1": {"Vzz_1e21_V_per_m2": -1.08, "asymmetry": 0.0, "Vzz_axis": "along c", "isotope": "63Cu", "quadrupole_coupling_size_MHz": 5.72, "highest_NQR_line_MHz": 2.86}, "Cu2": {"Vzz_1e21_V_per_m2": 0.69, "asymmetry": 0.0, "Vzz_axis": "along c (towards a neighbouring Al)", "isotope": "63Cu", "quadrupole_coupling_size_MHz": 3.69, "highest_NQR_line_MHz": 1.84}, "Al1": {"Vzz_1e21_V_per_m2": 2.63, "asymmetry": 0.67, "isotope": "27Al", "quadrupole_coupling_size_MHz": 9.31, "highest_NQR_line_MHz": 2.6}, "Al2": {"Vzz_1e21_V_per_m2": -0.33, "asymmetry": 0.0, "isotope": "27Al", "quadrupole_coupling_size_MHz": 1.17, "highest_NQR_line_MHz": 0.352}}}, "ground_state": {"method": "r²SCAN", "program": "dft", "energy_above_hull_meV_per_atom": 96, "magnetic_order": "none"}, "notes_on_the_results": {"notes": ["At Cu2, a coarser mesh of k-points changes the gradient by 13%.", "By Löwdin's projections, Cu1's d orbitals hold 9.71 electrons, and dxy + dx²−y² − (dxz + dyz)/2 − dz² is +0.01, with z along the axis of Vzz; Cu2's d orbitals hold 9.70 electrons, and dxy + dx²−y² − (dxz + dyz)/2 − dz² is +0.01, with z along the axis of Vzz. These counts move charge from anions to cations, so they compare only between sites with like neighbours, and to about 0.03 electron. A positive imbalance makes Vzz more positive, but uneven p orbitals, which aren't counted, often outweigh it.", "At Sc, Al1 and Al2, a coarser mesh of k-points may change the gradient by up to a quarter, or by 0.04 × 10²¹ V/m² where it is small."]}, "run_times": {"this_property": ["r²SCAN single point with electric field gradients (10 atoms, 2,700 k-points): 21 s on 16 vCPUs (Intel Xeon).", "r²SCAN single point with electric field gradients (10 atoms, 1,152 k-points): 28 s on 4 vCPUs (Intel Xeon).", "r²SCAN single point (10 atoms, 675 k-points): 27 s on 4 vCPUs (Intel Xeon).", "Together these used 9.3 vCPU-minutes."]}}